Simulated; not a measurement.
{"formula": "Ag3Te", "space_group": "I4/mmm", "property": "electric field gradients and quadrupole couplings", "method": {"name": "r²SCAN", "program": "dft", "known_error": "In our tests on 74 crystals, 83 quadrupole couplings of various elements lay typically 10% from the measured ones, and within 25% four times in five, though small ones can be far off."}, "notes": ["Spin–orbit coupling is left out, which can move the gradients at and beside Te. In our tests it moved some heavy elements' by next to nothing, and Bi's in Bi₂Se₃ by over half."], "caution": "Some of these results are doubtful; see the notes after them.", "values": {"sites": null}, "structure": {"cell": {"a": 4.353, "c": 17.464}, "sites": [["Ag", "4c", 0, 0.5, 0], ["Ag", "4d", 0, 0.5, 0.25], ["Ag", "4e", 0, 0, 0.1072], ["Te", "4e", 0, 0, 0.3639]], "relaxed_in": "r²SCAN", "starting_structure": "a calculated one from the Alexandria database"}, "ground_state": {"method": "r²SCAN", "program": "dft", "energy_above_hull_meV_per_atom": 105, "magnetic_order": "none"}, "notes_on_the_results": {"notes": ["The gradients are for atoms at rest. Vzz is the tensor's principal value of largest size, in 10²¹ V/m², and η its asymmetry. A site's number counts its element's sites in the structure's order. None is given as a value, since a gradient at Ag didn't settle.", "At Ag1, Vzz = −6.18 at right angles to c and η = 0.29.", "At Ag2, Vzz = −1.27 along c and η = 0.", "The gradient at Ag3 didn't settle, since its Vzz of about −0.08 changes by 0.05 on a coarser mesh of k-points.", "By Löwdin's projections, Ag1's d orbitals hold 9.90 electrons, and dxy + dx²−y² − (dxz + dyz)/2 − dz² is +0.02, with z along the axis of Vzz; Ag2's d orbitals hold 9.90 electrons, and dxy + dx²−y² − (dxz + dyz)/2 − dz² is 0.00, with z along the axis of Vzz. These counts move charge from anions to cations, so they compare only between sites with like neighbours, and to about 0.03 electron. A positive imbalance makes Vzz more positive, but uneven p orbitals, which aren't counted, often outweigh it.", "Vzz at other sites: Te +6.94.", "At another element's site that isn't called unsure, a coarser mesh of k-points may change the gradient by up to a quarter, or by 0.04 × 10²¹ V/m² where it is small."]}, "run_times": {"this_property": ["r²SCAN single point with electric field gradients (8 atoms, 2,352 k-points): 19 s on 16 vCPUs (Intel Xeon).", "r²SCAN single point with electric field gradients (8 atoms, 1,125 k-points): 42 s on 4 vCPUs (Intel Xeon).", "r²SCAN single point (8 atoms, 512 k-points): 33 s on 4 vCPUs (Intel Xeon).", "Together these used 10 vCPU-minutes."]}}